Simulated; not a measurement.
{"formula": "H2O", "space_group": "Cmc2_1", "property": "phonon spectrum", "method": {"name": "harmonic phonons by finite displacements in r²SCAN+rVV10", "program": "The DFT code for the forces and phonopy 4.13 for the dynamical matrices, with our own scripts for the force constants, their interpolation and the sums", "known_error": "In our tests of r²SCAN on insulators without moments, the highest optical frequency at Γ, without any longitudinal shift, was typically 1.3% from the measured one (91 crystals) and the entropy at 298 K 1.2% (62), with nine in ten within about 6 and 4%, but one soft polar mode was 30% too low. Those tests had phonopy's usual interpolation, and not this one, which hasn't been tested against measurement. It's least sure for the softest sound waves, which it can make too stiff or too soft, and so for the displacements, above all in layers, chains or molecules."}, "notes": ["The force constants are from frozen waves at 12 distinct wavevectors, on a superlattice that is at least 16 Å across.", "The LO–TO splitting is from Born charges and ε∞ found by perturbation theory with r²SCAN.", "The optical frequencies at Γ are without the shift of the longitudinal modes.", "The sums over the modes are given whether or not the crystal survives to each temperature, and leave out anharmonicity and thermal expansion.", "The low modes, which move whole molecules or free atoms against one another, weren't tested against measurement.", "An instability between the calculated wavevectors could be missed, as could a weak one to a uniform strain.", "The Debye temperature is that of a Debye spectrum with the same mean frequency, and can lie far from the usual one, which rests on the sound waves.", "Wavevectors q are in the reciprocal axes of the conventional cell. After ≡ comes the shortest equivalent one.", "The remaining notes are on the crystal's structure and ground state.", "In a crystal of molecules, the gap in r²SCAN+rVV10 was typically 35 to 45% narrower than by G₀W₀ in our tests."], "caution": "Some of these results are doubtful; see the notes after them.", "values": {"has_imaginary_modes": null, "highest_frequency_cm-1": 3401, "optical_frequencies_at_gamma_cm-1": [47, 53, 185, 267, 275, 278, 288, 378, 381, 619, 621, 628, 645, 723, 799, 928, 949, 1009, 1055, 1098, 1166, 1634, 1638, 1692, 1732, 3079, 3110, 3184, 3185, 3188, 3311, 3387, 3393], "highest_longitudinal_frequency_at_gamma_cm-1": 3401, "frequencies_at_zone_boundary_cm-1": {"q = (0, 0, 1/2)": [39, 39, 41, 41, 118, 118, 271, 271, 313, 313, 376, 376, 626, 626, 671, 671, 705, 705, 985, 985, 1022, 1022, 1131, 1131, 1636, 1636, 1713, 1713, 3107, 3107, 3184, 3184, 3318, 3318, 3390, 3390], "q = (1, 0, 0) ≡ (0, 1, 0)": [48, 77, 86, 116, 159, 249, 254, 257, 265, 280, 298, 363, 626, 719, 723, 726, 799, 907, 920, 921, 924, 937, 1007, 1121, 1648, 1687, 1699, 1712, 3109, 3184, 3185, 3188, 3317, 3319, 3331, 3390], "q = (1/2, 1/2, 0)": [50, 78, 85, 123, 163, 188, 211, 264, 294, 345, 351, 362, 625, 700, 705, 724, 807, 832, 841, 916, 1006, 1064, 1102, 1141, 1649, 1652, 1662, 1701, 3108, 3126, 3128, 3188, 3316, 3372, 3385, 3388], "q = (1, 0, 1/2) ≡ (0, 1, 1/2)": [68, 68, 68, 68, 205, 205, 259, 259, 275, 275, 337, 337, 678, 678, 725, 725, 815, 815, 925, 925, 964, 964, 1060, 1060, 1671, 1671, 1703, 1703, 3148, 3148, 3185, 3185, 3310, 3310, 3370, 3370], "q = (1/2, 1/2, 1/2)": [69, 69, 74, 74, 192, 192, 233, 233, 325, 325, 356, 356, 668, 668, 719, 719, 788, 788, 899, 899, 1050, 1050, 1112, 1112, 1649, 1649, 1683, 1683, 3113, 3113, 3157, 3157, 3347, 3347, 3389, 3389]}, "dispersion_cm-1": {"(ζ, 0, 0)": {"ζ = 0": [0, 0, 0, 47, 53, 185, 267, 275, 288, 341, 378, 381, 620, 621, 628, 645, 723, 799, 928, 949, 1053, 1055, 1098, 1166, 1634, 1638, 1692, 1731, 3079, 3110, 3184, 3188, 3311, 3350, 3387, 3393], "ζ = 1/2": [78, 82, 114, 119, 145, 188, 194, 263, 300, 347, 350, 362, 645, 685, 714, 723, 780, 808, 864, 933, 1008, 1059, 1116, 1129, 1647, 1651, 1665, 1701, 3109, 3126, 3128, 3188, 3322, 3374, 3380, 3387], "ζ = 1": [48, 77, 86, 116, 159, 249, 254, 257, 265, 280, 298, 363, 626, 719, 723, 726, 799, 907, 920, 921, 924, 937, 1007, 1121, 1648, 1687, 1699, 1712, 3109, 3184, 3185, 3188, 3317, 3319, 3331, 3390]}, "(0, ζ, 0)": {"ζ = 0": [0, 0, 0, 47, 53, 209, 267, 275, 278, 288, 381, 382, 619, 622, 628, 645, 723, 799, 928, 949, 1009, 1068, 1098, 1166, 1634, 1646, 1692, 1732, 3079, 3184, 3185, 3188, 3258, 3325, 3387, 3401], "ζ = 1/2": [39, 49, 67, 101, 115, 218, 259, 265, 271, 271, 357, 374, 627, 657, 679, 702, 737, 817, 927, 935, 988, 1040, 1044, 1141, 1638, 1670, 1691, 1726, 3096, 3184, 3185, 3188, 3276, 3325, 3368, 3395], "ζ = 1": [48, 77, 86, 116, 159, 249, 254, 257, 265, 280, 298, 363, 626, 719, 723, 726, 799, 907, 920, 921, 924, 937, 1007, 1121, 1648, 1687, 1699, 1712, 3109, 3184, 3185, 3188, 3317, 3319, 3331, 3390]}, "(0, 0, ζ)": {"ζ = 0": [0, 0, 0, 47, 53, 185, 267, 278, 288, 323, 378, 381, 619, 621, 628, 645, 725, 799, 928, 983, 1009, 1055, 1098, 1166, 1637, 1638, 1692, 1731, 3104, 3110, 3184, 3185, 3311, 3326, 3387, 3393], "ζ = 1/4*": [23, 24, 46, 46, 64, 165, 268, 276, 298, 322, 376, 380, 623, 627, 636, 659, 708, 764, 952, 995, 1004, 1046, 1107, 1156, 1637, 1637, 1698, 1726, 3105, 3109, 3185, 3185, 3314, 3323, 3389, 3392], "ζ = 1/2": [39, 39, 41, 41, 118, 118, 271, 271, 313, 313, 376, 376, 626, 626, 671, 671, 705, 705, 985, 985, 1022, 1022, 1131, 1131, 1636, 1636, 1713, 1713, 3107, 3107, 3184, 3184, 3318, 3318, 3390, 3390]}}, "density_of_states": {"bin_width_cm-1": 200, "percent_of_modes": [16, 17, 0, 15, 9, 10, 0, 0, 11, 0, 0, 0, 0, 0, 0, 11, 11]}, "mean_frequency_cm-1": 1265, "mean_frequency_by_element_cm-1": {"H": 1707, "O": 381}, "debye_temperature_of_the_mean_frequency_K": 2428, "widest_gap_cm-1": 1347, "branch_groups": [{"branches": 12, "range_cm-1": [0, 382], "kinetic_energy_percent": {"O": 90}}, {"branches": 12, "range_cm-1": [619, 1166], "kinetic_energy_percent": {"H": 96}}, {"branches": 4, "range_cm-1": [1633, 1732], "kinetic_energy_percent": {"H": 94}}, {"branches": 4, "range_cm-1": [3079, 3189], "kinetic_energy_percent": {"H": 93}}, {"branches": 4, "range_cm-1": [3258, 3401], "kinetic_energy_percent": {"H": 94}}], "zero_point_energy_meV_per_atom": 235.3, "vibrational_free_energy_meV_per_atom": {"50 K": 235, "100 K": 234, "200 K": 228, "298 K": 218, "600 K": 168, "1000 K": 67}, "vibrational_entropy_J_per_K_mol_atoms": {"50 K": 1.4, "100 K": 3.7, "200 K": 7.8, "298 K": 11.3, "600 K": 20.0, "1000 K": 28.5}, "isochoric_heat_capacity_J_per_K_mol_atoms": {"50 K": 2.3, "100 K": 4.5, "200 K": 7.6, "298 K": 10.0, "600 K": 14.9, "1000 K": 18.4}, "isochoric_specific_heat_at_298_K_J_per_g_K": 1.67, "mean_on_site_force_constant_N_per_m": {"H": 245, "O": 530}, "rms_displacement_along_one_axis_at_298_K_Å": null, "rms_displacement_along_one_axis_at_0_K_Å": null, "rms_displacement_by_axis_at_298_K_Å": null}, "measured": ["Measured on H2O (hexagonal ice, P63/mmc): Debye temperature 302.8 K (200 K, from elastic constants, from Hill average of single-crystal elastic constants).", "Measured on H2O (ice Ih, P63/mmc): Debye temperature 218 K.", "Measured on H2O (hexagonal ice, P63/mmc): Debye temperature 294.9 K (257 K, from elastic constants, from Hill average of single-crystal elastic constants).", "Measured on H2O (ice, P63/mmc): heat capacity 12.6 J/(K·mol of atoms) (273 K).", "Measured on H2O (ice, P63/mmc): heat capacity 37.83 J/(mol K), or 12.61 J/(K·mol of atoms) (ice).", "Measured on H2O (ice, P63/mmc): heat capacity 37.68 J/(mol K) (270 K).", "Measured on H2O (I41/amd): highest zone-centre phonon 3477 cm⁻¹ (powder, 100 K, Raman scattering)."], "structure": {"cell": {"a": 4.372, "b": 7.642, "c": 7.105}, "sites": [["H", "4a", 0, 0.037, 0], ["H", "4a", 0, 0.1617, 0.179], ["H", "8b", 0.1812, 0.2354, 0.4629], ["O", "4a", 0, 0.1612, 0.0397], ["O", "4a", 0, 0.1706, 0.4169]], "relaxed_in": "r²SCAN+rVV10", "starting_structure": "a measured one, of the deuterated compound, from the Crystallography Open Database"}, "ground_state": {"method": "r²SCAN+rVV10", "program": "dft", "energy_above_hull_meV_per_atom": 0, "magnetic_order": "none"}, "notes_on_the_results": {"notes": ["For the interpolation, each force constant, apart from the dipoles' part, which is summed by Ewald's method, is shared among its pair's periodic images, with weights that fall as the seventh power of their distance, and the shares are then adjusted to meet Born and Huang's conditions of rotational invariance and zero stress. That leaves the modes at the superlattice's own wavevectors as they were calculated.", "The zone's boundary is listed only where a wave doubles the cell. The softest mode there has 89% of its kinetic energy on O and 11% on H, and moves the atoms mostly along a.", "A mode at Γ or on the zone's boundary is too soft, beside the calculation's noise, to be sure of its frequency or that it's real, so the displacements are unsettled and may be far off, and the sums at 50 to 200 K are less sure than the rest.", "The dispersion's lines are in the reciprocal axes of the conventional cell, and run from Γ up to the wave that doubles the primitive cell. A point with * is interpolated, which is least sure for the lowest branches, and can make a real mode imaginary, or an imaginary one real. At ζ = 0 the longitudinal modes have their shift for that direction.", "The remaining notes are on the crystal's structure and ground state.", "Its volume ends 8% smaller than in the measured structure from which it began. The calculation leaves out thermal and zero-point expansion."]}, "run_times": {"this_property": ["r²SCAN+rVV10 single point, 23 runs (12 atoms, 128 k-points): 12 to 20 s each on 4 vCPUs (Intel Xeon), summing to 6.7 min.", "r²SCAN+rVV10 single point, 181 runs: from 4 s (24 atoms, 64 k-points) to 26 s (48 atoms, 32 k-points) on 16 vCPUs, summing to 32 min.", "r²SCAN DFPT permittivity and Born charges with their ground state (12 atoms, 108 k-points, further k-points of its own for the field's response): 8 s on 16 vCPUs (AMD EPYC).", "phonopy, phonon spectrum and thermal properties from given force constants (12 atoms): 6 s on 4 vCPUs (AMD EPYC).", "phonopy, phonon spectrum and thermal properties from given force constants (12 atoms): 15 s on 1 vCPU (Intel Xeon).", "phonopy, phonon density of states from given force constants (12 atoms): 7 s on 1 vCPU (Intel Xeon).", "phonopy, phonon dispersion from given force constants (12 atoms): 1 s on 1 vCPU (Intel Xeon).", "Together these used 9.0 vCPU-hours."]}}